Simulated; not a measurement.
{"formula": "Sc2ZrN3", "space_group": "P-3m1", "property": "Bader charges", "method": {"name": "r²SCAN, with Bader's analysis of the density", "program": "our DFT code", "known_error": "In our tests on over 100 crystals, our DFT code's and VASP's mean charges of an element differed by 0.01 e in the median, and by about 0.3 e at most, in perchlorates, where our DFT code's match a calculation with all the electrons."}, "notes": ["A Bader charge is not an oxidation state: in a salt it's usually smaller, and in an alloy it also counts how the atoms share the space.", "Our own script averages the atoms' charges, and gives any maximum of the density on a bond between two like atoms of a non-metal or metalloid to those atoms.", "Electrons between the atoms, as in an electride, count as an atom's unless the density has a maximum there."], "caution": "The crystal's structure or ground state is in some doubt; see the notes after the results.", "values": {"mean_charges_e": {"Sc": 1.83, "Zr": 2.1, "N": -1.92}, "mean_basin_volumes_Å3": {"Sc": 8.8, "Zr": 11.1, "N": 13.6}}, "structure": {"cell": {"a": 3.2, "c": 7.842}, "sites": [["Sc", "2d", "1/3", "2/3", 0.3373], ["Zr", "1a", 0, 0, 0], ["N", "1b", 0, 0, 0.5], ["N", "2d", "1/3", "2/3", 0.8327]], "relaxed_in": "r²SCAN", "starting_structure": "a calculated one from the Open Quantum Materials Database"}, "ground_state": {"method": "r²SCAN", "program": "our DFT code", "energy_above_hull_meV_per_atom": 11, "magnetic_order": "none"}, "notes_on_the_results": {"notes": ["The remaining notes are on the crystal's structure and ground state.", "The crystal lies 11 meV per atom above another structure of this formula, one from Alexandria in space group Immm."]}, "run_times": {"this_property": ["Our DFT code, r²SCAN single point with Bader charges (6 atoms, 1,125 k-points): 9 s on 4 vCPUs (AMD EPYC)."]}}